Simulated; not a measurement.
{"series": "A molecule breaks one of a surface atom's bonds (the etchant: H₂O; the surface: β-Si₃N₄(0001) with 6.0 NH₂ and 6.0 NH per nm²; the site: 1; the bond: to *N (a back bond); the atom's end groups: (OH); the atom's bonds to the solid: 3)", "what_changes": "the proton's relay", "about": "These values are gathered from the members' own records, and the series may have further members that aren't given here. A pair of members is compared in the methods that have both. The methods disagree on it if two put it in opposite orders, each by more than any stated margin, and it's otherwise too close to tell if one is within that margin. Signs are counted likewise. A percentage is null where the mean size is within the margin. Agreement between methods doesn't show that they're right.", "quantities": [{"quantity": "the barrier from the lowest earlier minimum on the surface to the saddle, in eV", "methods_and_checks": ["Plane-wave PAW DFT on slabs in VASP 6.6.1, with no zero-point terms. A learned potential proposed the structures, r²SCAN+rVV10 converged them, and any other method is a single point on those. Where 17 saddles from the same search were set against experiments, mostly for small molecules on silicon and metals, r²SCAN+rVV10's energy from the gas was off by 0.38 eV on average (70% of their mean size), and too low in 16. Against seven measured activation energies of eliminations from silanes, halodisilanes and germanes in the gas, r²SCAN+rVV10 with zero-point terms was off by 0.18 eV on average (8%), and missed our mark on the changes between like reactions (0.28 eV off, or about 100% of their mean size). On those molecules ωB97M-V (7%) and CCSD(T) (5%) met our marks. The highest step of one atom's removal didn't predict the measured activation energies of eight whole etches of Si and SiO₂, and missed our mark. Three of those, all by halogens or their atoms, had a stage for which no path to a stable product was found, and the other five were off by 0.8 eV on average (about 80%). These checks, and any counts of repeated searches, are from calculations in our DFT code, another code. The quickest 26 of 28 steps that were searched afresh in both codes had the same sort of outcome, though in one a search found only a part of the path. Their r²SCAN+rVV10 barriers and other energies differed by a mean 0.018 eV (under 2%), and by at most 0.05 eV but for two reaction energies (0.13 and 0.28 eV), whose searches probably found different products. The other 2 weren't compared. RPBE has no dispersion term, so can put a state that dispersion binds, as it does a large adsorbed molecule, far too high. The methods' agreement is therefore also counted without it. A value “on a cluster” is a hybrid's on the slab, corrected to the named method on a cluster that is cut from it, and so isn't independent of that hybrid's."], "members": [{"member": "H₂O", "note": "Its own record lists a doubt.", "r²SCAN+rVV10": 2.06, "CCSD(T) on a cluster": 2.18, "HSE06-D3(BJ)": 2.18, "rev-vdW-DF2": 2.01, "RPBE": 2.42, "ωB97M-V on a cluster": 2.12}, {"member": "NH₃", "note": "Its own record lists a doubt.", "r²SCAN+rVV10": 2.28, "CCSD(T) on a cluster": 2.47, "HSE06-D3(BJ)": 2.39, "rev-vdW-DF2": 2.27, "RPBE": 2.69, "ωB97M-V on a cluster": 2.42}, {"member": "none", "note": "Its own record lists a doubt. Its saddle is very loose, or another motion's.", "r²SCAN+rVV10": 2.15, "CCSD(T) on a cluster": 2.27, "HSE06-D3(BJ)": 2.25, "rev-vdW-DF2": 2.09, "RPBE": 2.45, "ωB97M-V on a cluster": 2.21}], "agreement": {"margin": 0.03, "all methods but CCSD(T) on a cluster and RPBE and ωB97M-V on a cluster": {"on_each_member's_sign": {"agree": 3, "disagree": 0}, "on_each_pair's_order": {"agree": 3, "disagree": 0}}, "all methods": {"on_each_member's_sign": {"agree": 3, "disagree": 0}, "on_each_pair's_order": {"agree": 2, "disagree": 0, "too_close_to_tell": 1}}, "HSE06-D3(BJ) against r²SCAN+rVV10": {"on_each_member's_sign": {"agree": 3, "disagree": 0}, "on_each_pair's_order": {"agree": 3, "disagree": 0}, "mean_difference": 0.11, "mean_absolute_difference_as_percent_of_the_mean_size": 5.1, "mean_absolute_difference_in_changes_between_members_as_percent_of_their_mean_size": 9.1}, "rev-vdW-DF2 against r²SCAN+rVV10": {"on_each_member's_sign": {"agree": 3, "disagree": 0}, "on_each_pair's_order": {"agree": 3, "disagree": 0}, "mean_difference": -0.04, "mean_absolute_difference_as_percent_of_the_mean_size": 1.8, "mean_absolute_difference_in_changes_between_members_as_percent_of_their_mean_size": 22.7}, "CCSD(T) on a cluster against r²SCAN+rVV10": {"on_each_member's_sign": {"agree": 3, "disagree": 0}, "on_each_pair's_order": {"agree": 3, "disagree": 0}, "mean_difference": 0.143, "mean_absolute_difference_as_percent_of_the_mean_size": 6.6, "mean_absolute_difference_in_changes_between_members_as_percent_of_their_mean_size": 31.8}, "RPBE against r²SCAN+rVV10": {"on_each_member's_sign": {"agree": 3, "disagree": 0}, "on_each_pair's_order": {"agree": 2, "disagree": 0, "too_close_to_tell": 1}, "mean_difference": 0.357, "mean_absolute_difference_as_percent_of_the_mean_size": 16.5, "mean_absolute_difference_in_changes_between_members_as_percent_of_their_mean_size": 50.0}, "ωB97M-V on a cluster against r²SCAN+rVV10": {"on_each_member's_sign": {"agree": 3, "disagree": 0}, "on_each_pair's_order": {"agree": 3, "disagree": 0}, "mean_difference": 0.0867, "mean_absolute_difference_as_percent_of_the_mean_size": 4.0, "mean_absolute_difference_in_changes_between_members_as_percent_of_their_mean_size": 36.4}}}, {"quantity": "the largest rise on the whole way from the reactants to the products, any desorption included, in eV", "methods_and_checks": ["Plane-wave PAW DFT on slabs in VASP 6.6.1, with no zero-point terms. A learned potential proposed the structures, r²SCAN+rVV10 converged them, and any other method is a single point on those. Where 17 saddles from the same search were set against experiments, mostly for small molecules on silicon and metals, r²SCAN+rVV10's energy from the gas was off by 0.38 eV on average (70% of their mean size), and too low in 16. Against seven measured activation energies of eliminations from silanes, halodisilanes and germanes in the gas, r²SCAN+rVV10 with zero-point terms was off by 0.18 eV on average (8%), and missed our mark on the changes between like reactions (0.28 eV off, or about 100% of their mean size). On those molecules ωB97M-V (7%) and CCSD(T) (5%) met our marks. The highest step of one atom's removal didn't predict the measured activation energies of eight whole etches of Si and SiO₂, and missed our mark. Three of those, all by halogens or their atoms, had a stage for which no path to a stable product was found, and the other five were off by 0.8 eV on average (about 80%). These checks, and any counts of repeated searches, are from calculations in our DFT code, another code. The quickest 26 of 28 steps that were searched afresh in both codes had the same sort of outcome, though in one a search found only a part of the path. Their r²SCAN+rVV10 barriers and other energies differed by a mean 0.018 eV (under 2%), and by at most 0.05 eV but for two reaction energies (0.13 and 0.28 eV), whose searches probably found different products. The other 2 weren't compared. RPBE has no dispersion term, so can put a state that dispersion binds, as it does a large adsorbed molecule, far too high. The methods' agreement is therefore also counted without it. A value “on a cluster” is a hybrid's on the slab, corrected to the named method on a cluster that is cut from it, and so isn't independent of that hybrid's."], "members": [{"member": "H₂O", "note": "Its own record lists a doubt.", "r²SCAN+rVV10": 2.06, "CCSD(T) on a cluster": 2.18, "HSE06-D3(BJ)": 2.18, "rev-vdW-DF2": 2.05, "RPBE": 2.42, "ωB97M-V on a cluster": 2.12}, {"member": "NH₃", "note": "Its own record lists a doubt.", "r²SCAN+rVV10": 2.28, "CCSD(T) on a cluster": 2.47, "HSE06-D3(BJ)": 2.39, "rev-vdW-DF2": 2.27, "RPBE": 2.69, "ωB97M-V on a cluster": 2.42}, {"member": "none", "note": "Its own record lists a doubt. Its saddle is very loose, or another motion's.", "r²SCAN+rVV10": 2.15, "CCSD(T) on a cluster": 2.27, "HSE06-D3(BJ)": 2.25, "rev-vdW-DF2": 2.09, "RPBE": 2.45, "ωB97M-V on a cluster": 2.21}], "agreement": {"margin": 0.03, "all methods but CCSD(T) on a cluster and RPBE and ωB97M-V on a cluster": {"on_each_member's_sign": {"agree": 3, "disagree": 0}, "on_each_pair's_order": {"agree": 3, "disagree": 0}}, "all methods": {"on_each_member's_sign": {"agree": 3, "disagree": 0}, "on_each_pair's_order": {"agree": 2, "disagree": 0, "too_close_to_tell": 1}}, "HSE06-D3(BJ) against r²SCAN+rVV10": {"on_each_member's_sign": {"agree": 3, "disagree": 0}, "on_each_pair's_order": {"agree": 3, "disagree": 0}, "mean_difference": 0.11, "mean_absolute_difference_as_percent_of_the_mean_size": 5.1, "mean_absolute_difference_in_changes_between_members_as_percent_of_their_mean_size": 9.1}, "rev-vdW-DF2 against r²SCAN+rVV10": {"on_each_member's_sign": {"agree": 3, "disagree": 0}, "on_each_pair's_order": {"agree": 3, "disagree": 0}, "mean_difference": -0.0267, "mean_absolute_difference_as_percent_of_the_mean_size": 1.2, "mean_absolute_difference_in_changes_between_members_as_percent_of_their_mean_size": 22.7}, "CCSD(T) on a cluster against r²SCAN+rVV10": {"on_each_member's_sign": {"agree": 3, "disagree": 0}, "on_each_pair's_order": {"agree": 3, "disagree": 0}, "mean_difference": 0.143, "mean_absolute_difference_as_percent_of_the_mean_size": 6.6, "mean_absolute_difference_in_changes_between_members_as_percent_of_their_mean_size": 31.8}, "RPBE against r²SCAN+rVV10": {"on_each_member's_sign": {"agree": 3, "disagree": 0}, "on_each_pair's_order": {"agree": 2, "disagree": 0, "too_close_to_tell": 1}, "mean_difference": 0.357, "mean_absolute_difference_as_percent_of_the_mean_size": 16.5, "mean_absolute_difference_in_changes_between_members_as_percent_of_their_mean_size": 50.0}, "ωB97M-V on a cluster against r²SCAN+rVV10": {"on_each_member's_sign": {"agree": 3, "disagree": 0}, "on_each_pair's_order": {"agree": 3, "disagree": 0}, "mean_difference": 0.0867, "mean_absolute_difference_as_percent_of_the_mean_size": 4.0, "mean_absolute_difference_in_changes_between_members_as_percent_of_their_mean_size": 36.4}}}, {"quantity": "the saddle's energy from the gas, in eV", "methods_and_checks": ["Plane-wave PAW DFT on slabs in VASP 6.6.1, with no zero-point terms. A learned potential proposed the structures, r²SCAN+rVV10 converged them, and any other method is a single point on those. Where 17 saddles from the same search were set against experiments, mostly for small molecules on silicon and metals, r²SCAN+rVV10's energy from the gas was off by 0.38 eV on average (70% of their mean size), and too low in 16. Against seven measured activation energies of eliminations from silanes, halodisilanes and germanes in the gas, r²SCAN+rVV10 with zero-point terms was off by 0.18 eV on average (8%), and missed our mark on the changes between like reactions (0.28 eV off, or about 100% of their mean size). On those molecules ωB97M-V (7%) and CCSD(T) (5%) met our marks. The highest step of one atom's removal didn't predict the measured activation energies of eight whole etches of Si and SiO₂, and missed our mark. Three of those, all by halogens or their atoms, had a stage for which no path to a stable product was found, and the other five were off by 0.8 eV on average (about 80%). These checks, and any counts of repeated searches, are from calculations in our DFT code, another code. The quickest 26 of 28 steps that were searched afresh in both codes had the same sort of outcome, though in one a search found only a part of the path. Their r²SCAN+rVV10 barriers and other energies differed by a mean 0.018 eV (under 2%), and by at most 0.05 eV but for two reaction energies (0.13 and 0.28 eV), whose searches probably found different products. The other 2 weren't compared. RPBE has no dispersion term, so can put a state that dispersion binds, as it does a large adsorbed molecule, far too high. The methods' agreement is therefore also counted without it. A value “on a cluster” is a hybrid's on the slab, corrected to the named method on a cluster that is cut from it, and so isn't independent of that hybrid's."], "members": [{"member": "H₂O", "note": "Its own record lists a doubt.", "r²SCAN+rVV10": 0.95, "CCSD(T) on a cluster": 1.22, "HSE06-D3(BJ)": 1.16, "rev-vdW-DF2": 0.99, "RPBE": 1.98, "ωB97M-V on a cluster": 1.12}, {"member": "NH₃", "note": "Its own record lists a doubt.", "r²SCAN+rVV10": 1.32, "CCSD(T) on a cluster": 1.62, "HSE06-D3(BJ)": 1.47, "rev-vdW-DF2": 1.36, "RPBE": 2.32, "ωB97M-V on a cluster": 1.55}, {"member": "none", "note": "Its own record lists a doubt. Its saddle is very loose, or another motion's.", "r²SCAN+rVV10": 1.59, "CCSD(T) on a cluster": 1.75, "HSE06-D3(BJ)": 1.72, "rev-vdW-DF2": 1.56, "RPBE": 2.2, "ωB97M-V on a cluster": 1.68}], "agreement": {"margin": 0.03, "all methods but CCSD(T) on a cluster and RPBE and ωB97M-V on a cluster": {"on_each_member's_sign": {"agree": 3, "disagree": 0}, "on_each_pair's_order": {"agree": 3, "disagree": 0}}, "all methods": {"on_each_member's_sign": {"agree": 3, "disagree": 0}, "on_each_pair's_order": {"agree": 2, "disagree": 1}}, "HSE06-D3(BJ) against r²SCAN+rVV10": {"on_each_member's_sign": {"agree": 3, "disagree": 0}, "on_each_pair's_order": {"agree": 3, "disagree": 0}, "mean_difference": 0.163, "mean_absolute_difference_as_percent_of_the_mean_size": 12.7, "mean_absolute_difference_in_changes_between_members_as_percent_of_their_mean_size": 12.5}, "rev-vdW-DF2 against r²SCAN+rVV10": {"on_each_member's_sign": {"agree": 3, "disagree": 0}, "on_each_pair's_order": {"agree": 3, "disagree": 0}, "mean_difference": 0.0167, "mean_absolute_difference_as_percent_of_the_mean_size": 2.8, "mean_absolute_difference_in_changes_between_members_as_percent_of_their_mean_size": 10.9}, "CCSD(T) on a cluster against r²SCAN+rVV10": {"on_each_member's_sign": {"agree": 3, "disagree": 0}, "on_each_pair's_order": {"agree": 3, "disagree": 0}, "mean_difference": 0.243, "mean_absolute_difference_as_percent_of_the_mean_size": 18.9, "mean_absolute_difference_in_changes_between_members_as_percent_of_their_mean_size": 21.9}, "RPBE against r²SCAN+rVV10": {"on_each_member's_sign": {"agree": 3, "disagree": 0}, "on_each_pair's_order": {"agree": 2, "disagree": 1}, "mean_difference": 0.88, "mean_absolute_difference_as_percent_of_the_mean_size": 68.4, "mean_absolute_difference_in_changes_between_members_as_percent_of_their_mean_size": 65.6}, "ωB97M-V on a cluster against r²SCAN+rVV10": {"on_each_member's_sign": {"agree": 3, "disagree": 0}, "on_each_pair's_order": {"agree": 3, "disagree": 0}, "mean_difference": 0.163, "mean_absolute_difference_as_percent_of_the_mean_size": 12.7, "mean_absolute_difference_in_changes_between_members_as_percent_of_their_mean_size": 21.9}}}, {"quantity": "the adsorption energy, in eV", "methods_and_checks": ["Plane-wave PAW DFT on slabs in VASP 6.6.1, with no zero-point terms. A learned potential proposed the structures, r²SCAN+rVV10 converged them, and any other method is a single point on those. Where 17 saddles from the same search were set against experiments, mostly for small molecules on silicon and metals, r²SCAN+rVV10's energy from the gas was off by 0.38 eV on average (70% of their mean size), and too low in 16. Against seven measured activation energies of eliminations from silanes, halodisilanes and germanes in the gas, r²SCAN+rVV10 with zero-point terms was off by 0.18 eV on average (8%), and missed our mark on the changes between like reactions (0.28 eV off, or about 100% of their mean size). On those molecules ωB97M-V (7%) and CCSD(T) (5%) met our marks. The highest step of one atom's removal didn't predict the measured activation energies of eight whole etches of Si and SiO₂, and missed our mark. Three of those, all by halogens or their atoms, had a stage for which no path to a stable product was found, and the other five were off by 0.8 eV on average (about 80%). These checks, and any counts of repeated searches, are from calculations in our DFT code, another code. The quickest 26 of 28 steps that were searched afresh in both codes had the same sort of outcome, though in one a search found only a part of the path. Their r²SCAN+rVV10 barriers and other energies differed by a mean 0.018 eV (under 2%), and by at most 0.05 eV but for two reaction energies (0.13 and 0.28 eV), whose searches probably found different products. The other 2 weren't compared. RPBE has no dispersion term, so can put a state that dispersion binds, as it does a large adsorbed molecule, far too high. The methods' agreement is therefore also counted without it. A value “on a cluster” is a hybrid's on the slab, corrected to the named method on a cluster that is cut from it, and so isn't independent of that hybrid's."], "members": [{"member": "H₂O", "note": "Its own record lists a doubt.", "r²SCAN+rVV10": -1.11, "CCSD(T) on a cluster": -0.96, "HSE06-D3(BJ)": -1.02, "rev-vdW-DF2": -1.01, "RPBE": -0.43, "ωB97M-V on a cluster": -1.0}, {"member": "NH₃", "note": "Its own record lists a doubt.", "r²SCAN+rVV10": -0.96, "CCSD(T) on a cluster": -0.85, "HSE06-D3(BJ)": -0.93, "rev-vdW-DF2": -0.91, "RPBE": -0.36, "ωB97M-V on a cluster": -0.87}, {"member": "none", "note": "Its own record lists a doubt.", "r²SCAN+rVV10": -0.56, "CCSD(T) on a cluster": -0.52, "HSE06-D3(BJ)": -0.53, "rev-vdW-DF2": -0.53, "RPBE": -0.25, "ωB97M-V on a cluster": -0.53}], "agreement": {"margin": 0.03, "all methods but CCSD(T) on a cluster and RPBE and ωB97M-V on a cluster": {"on_each_member's_sign": {"agree": 3, "disagree": 0}, "on_each_pair's_order": {"agree": 3, "disagree": 0}}, "all methods": {"on_each_member's_sign": {"agree": 3, "disagree": 0}, "on_each_pair's_order": {"agree": 3, "disagree": 0}}, "HSE06-D3(BJ) against r²SCAN+rVV10": {"on_each_member's_sign": {"agree": 3, "disagree": 0}, "on_each_pair's_order": {"agree": 3, "disagree": 0}, "mean_difference": 0.05, "mean_absolute_difference_as_percent_of_the_mean_size": 5.7, "mean_absolute_difference_in_changes_between_members_as_percent_of_their_mean_size": 10.9}, "rev-vdW-DF2 against r²SCAN+rVV10": {"on_each_member's_sign": {"agree": 3, "disagree": 0}, "on_each_pair's_order": {"agree": 3, "disagree": 0}, "mean_difference": 0.06, "mean_absolute_difference_as_percent_of_the_mean_size": 6.8, "mean_absolute_difference_in_changes_between_members_as_percent_of_their_mean_size": 12.7}, "CCSD(T) on a cluster against r²SCAN+rVV10": {"on_each_member's_sign": {"agree": 3, "disagree": 0}, "on_each_pair's_order": {"agree": 3, "disagree": 0}, "mean_difference": 0.1, "mean_absolute_difference_as_percent_of_the_mean_size": 11.4, "mean_absolute_difference_in_changes_between_members_as_percent_of_their_mean_size": 20.0}, "RPBE against r²SCAN+rVV10": {"on_each_member's_sign": {"agree": 3, "disagree": 0}, "on_each_pair's_order": {"agree": 3, "disagree": 0}, "mean_difference": 0.53, "mean_absolute_difference_as_percent_of_the_mean_size": 60.5, "mean_absolute_difference_in_changes_between_members_as_percent_of_their_mean_size": 67.3}, "ωB97M-V on a cluster against r²SCAN+rVV10": {"on_each_member's_sign": {"agree": 3, "disagree": 0}, "on_each_pair's_order": {"agree": 3, "disagree": 0}, "mean_difference": 0.0767, "mean_absolute_difference_as_percent_of_the_mean_size": 8.7, "mean_absolute_difference_in_changes_between_members_as_percent_of_their_mean_size": 14.5}}}, {"quantity": "the reaction energy, in eV", "methods_and_checks": ["Plane-wave PAW DFT on slabs in VASP 6.6.1, with no zero-point terms. A learned potential proposed the structures, r²SCAN+rVV10 converged them, and any other method is a single point on those. Where 17 saddles from the same search were set against experiments, mostly for small molecules on silicon and metals, r²SCAN+rVV10's energy from the gas was off by 0.38 eV on average (70% of their mean size), and too low in 16. Against seven measured activation energies of eliminations from silanes, halodisilanes and germanes in the gas, r²SCAN+rVV10 with zero-point terms was off by 0.18 eV on average (8%), and missed our mark on the changes between like reactions (0.28 eV off, or about 100% of their mean size). On those molecules ωB97M-V (7%) and CCSD(T) (5%) met our marks. The highest step of one atom's removal didn't predict the measured activation energies of eight whole etches of Si and SiO₂, and missed our mark. Three of those, all by halogens or their atoms, had a stage for which no path to a stable product was found, and the other five were off by 0.8 eV on average (about 80%). These checks, and any counts of repeated searches, are from calculations in our DFT code, another code. The quickest 26 of 28 steps that were searched afresh in both codes had the same sort of outcome, though in one a search found only a part of the path. Their r²SCAN+rVV10 barriers and other energies differed by a mean 0.018 eV (under 2%), and by at most 0.05 eV but for two reaction energies (0.13 and 0.28 eV), whose searches probably found different products. The other 2 weren't compared. RPBE has no dispersion term, so can put a state that dispersion binds, as it does a large adsorbed molecule, far too high. The methods' agreement is therefore also counted without it. A value “on a cluster” is a hybrid's on the slab, corrected to the named method on a cluster that is cut from it, and so isn't independent of that hybrid's. A relay comes back unchanged, so it can't change this energy. Any differences here only show which forms of the surface and the product each case's search found."], "members": [{"member": "H₂O", "note": "Its own record lists a doubt. It's to the lowest product found, which is at another bond or site than the path. The path's own is +0.88 eV in r²SCAN+rVV10.", "r²SCAN+rVV10": 0.03, "HSE06-D3(BJ)": 0.2, "rev-vdW-DF2": 0.14, "RPBE": 0.53}, {"member": "NH₃", "note": "Its own record lists a doubt. It's to the lowest product found, which is at another bond or site than the path. The path's own is +0.88 eV in r²SCAN+rVV10.", "r²SCAN+rVV10": 0.03, "HSE06-D3(BJ)": 0.2, "rev-vdW-DF2": 0.14, "RPBE": 0.53}, {"member": "none", "note": "Its own record lists a doubt. It's to the lowest product found, which is at another bond or site than the path. The path's own is +0.88 eV in r²SCAN+rVV10.", "r²SCAN+rVV10": 0.03, "HSE06-D3(BJ)": 0.19, "rev-vdW-DF2": 0.14, "RPBE": 0.53}], "agreement": {"margin": 0.03, "all methods but RPBE": {"on_each_member's_sign": {"agree": 0, "disagree": 0, "too_close_to_tell": 3}, "on_each_pair's_order": {"agree": 0, "disagree": 0, "too_close_to_tell": 3}}, "all methods": {"on_each_member's_sign": {"agree": 0, "disagree": 0, "too_close_to_tell": 3}, "on_each_pair's_order": {"agree": 0, "disagree": 0, "too_close_to_tell": 3}}, "HSE06-D3(BJ) against r²SCAN+rVV10": {"on_each_member's_sign": {"agree": 0, "disagree": 0, "too_close_to_tell": 3}, "on_each_pair's_order": {"agree": 0, "disagree": 0, "too_close_to_tell": 3}, "mean_difference": 0.167, "mean_absolute_difference_as_percent_of_the_mean_size": null, "mean_absolute_difference_in_changes_between_members_as_percent_of_their_mean_size": null}, "rev-vdW-DF2 against r²SCAN+rVV10": {"on_each_member's_sign": {"agree": 0, "disagree": 0, "too_close_to_tell": 3}, "on_each_pair's_order": {"agree": 0, "disagree": 0, "too_close_to_tell": 3}, "mean_difference": 0.11, "mean_absolute_difference_as_percent_of_the_mean_size": null, "mean_absolute_difference_in_changes_between_members_as_percent_of_their_mean_size": null}, "RPBE against r²SCAN+rVV10": {"on_each_member's_sign": {"agree": 0, "disagree": 0, "too_close_to_tell": 3}, "on_each_pair's_order": {"agree": 0, "disagree": 0, "too_close_to_tell": 3}, "mean_difference": 0.5, "mean_absolute_difference_as_percent_of_the_mean_size": null, "mean_absolute_difference_in_changes_between_members_as_percent_of_their_mean_size": null}}}]}